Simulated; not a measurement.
{"formula": "Sr3TcO6", "space_group": "P2_1/c", "property": "plasma frequency and Fermi velocity", "method": {"name": "r²SCAN", "program": "The DFT code and BoltzTraP2 26.3.1", "known_error": "In our tests on 28 metals, its plasma frequencies missed the measured ones by 13% in the median and were mostly too high, most of all in the magnets Fe and FeSn, at 1.7 and 2.6 times the measured."}, "notes": ["BoltzTraP2 interpolated the bands from 534 irreducible k-points. The sums over the Fermi surface are at 300 K, without spin–orbit coupling. The plasma frequency is Drude's, unscreened. All electrons are taken to have one mean free path λ, which isn't calculated. Correlations that make electrons heavier are left out.", "These are the figures of the magnetic order that is given, and can change much with that order.", "The remaining notes are on the crystal's structure and ground state.", "Without a U, r²SCAN can turn an insulating oxide or halide with moments into a metal.", "r²SCAN can give a metal moments that are too large, or that the real one lacks, and can choose the wrong order."], "caution": "Some of these results are doubtful; see the notes after them.", "structure": {"cell": {"a": 5.767, "b": 6.055, "c": 10.107, "beta": 124.24}, "sites": [["Sr", "2a", 0, 0, 0], ["Sr", "4e", 0.2597, 0.0541, 0.7475], ["Tc", "2d", 0.5, 0, 0.5], ["O", "4e", 0.183, 0.0452, 0.2812], ["O", "4e", 0.2729, 0.6681, 0.041], ["O", "4e", 0.3959, 0.2331, 0.0627]], "relaxed_in": "r²SCAN", "starting_structure": "a calculated one from the Open Quantum Materials Database"}, "values": {"plasma_frequency_eV": 0.61, "rms_fermi_velocity_1e5_m_per_s": 1.03, "resistivity_times_mean_free_path_1e-16_ohm_m2": 160, "lowest_plasma_frequency_eV": 0.48, "highest_plasma_frequency_eV": 0.67, "resistivity_times_mean_free_path_along_best_axis_1e-16_ohm_m2": 142, "resistivity_times_mean_free_path_along_worst_axis_1e-16_ohm_m2": 198, "spin_polarisation_of_current_percent": 100}, "ground_state": {"method": "r²SCAN", "program": "dft", "energy_above_hull_meV_per_atom": 24, "magnetic_order": "ferromagnetic", "kind_of_order_is_decided_in_this_method": false}, "notes_on_the_results": {"notes": ["The plasma frequency is 0.48 eV at 5° from the normal to the ab plane and 0.67 across that direction, with a root mean square of 0.61.", "The resistivity times λ is 142 × 10⁻¹⁶ Ω m² along b, 151 at 9° from the normal to the bc plane and 198 at 9° from c, with a harmonic mean of 160.", "The mean plasma frequency is 0.61 eV for the majority spin and 0.00 eV for the minority spin, which add in squares. In these sums the two spins have 0.20 and 0.00 states per eV and atom. With one relaxation time, the current's spin polarisation is 100%, in favour of the majority spin.", "In this method it has few carriers, whose number rests on a slight overlap of the bands, so these figures are only rough.", "The remaining notes are on the crystal's structure and ground state.", "Another structure of this formula, one built by analogy with a form of Sr₃WO₆, in space group P1, lies 24 meV per atom below the crystal.", "The magnetic order is undecided, since the lowest states are too close to rank with confidence."]}, "run_times": {"this_property": ["r²SCAN single point with band energies, 5 runs (20 atoms, 384 k-points, spin-polarised): from 1.9 min (bands at 78 k-points) to 2.9 min (bands at 320 k-points) on 16 vCPUs (Intel Xeon), summing to 11 min.", "BoltzTraP2, band interpolation and Boltzmann transport, 3 runs (20 atoms, 8 bands): from 4 s (215 irreducible k-points) to 5 s (534 irreducible k-points) on 4 vCPUs (AMD EPYC), summing to 14 s.", "Together these used 3.0 vCPU-hours."]}}